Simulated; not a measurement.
{"formula": "Tl2TiTeO6", "space_group": "R3", "property": "relaxed structure and formation energy", "method": {"name": "r²SCAN+rVV10", "program": "our DFT code", "known_error": "On layered crystals in our tests, it missed measured formation enthalpies by 0.08 eV per atom and volumes by 1.9% on average. Its competing phases and elements may have used any of our builds. Put on one zero, their energies agreed within 0.13 meV per atom in nine of ten, but about one magnetic run in fifty ended in another state."}, "notes": ["A learned potential took the relaxation's first steps, and DFT finished it. No distortion of lower symmetry was looked for, except any that an order of spins or orbitals brings, so the crystal may be unstable against one.", "The values with spin–orbit coupling rest on a further run, with no atom moved. All the others leave it out. In our tests on six compounds, our DFT code and VASP differed by 0.01 eV per atom on average in the coupling's effect on the formation energy.", "The hull is built from a list of measured and predicted phases of these elements, in the same method. Most of those were relaxed by a learned potential and then loosely by DFT, which in a few left the potential's cell as it was.", "In our tests the cohesive energies of 22 transition metals missed by 0.4 eV per atom on average, and a compound carries its elements' errors in proportion.", "Without spin–orbit coupling, which lowers free atoms of Tl, Pb, Bi and Po, the cohesive energy is too high.", "A label such as Tl1 counts that element's sites, in the structure's order.", "Our list of phases has no other structure of this formula, so none was compared.", "The gap in r²SCAN+rVV10 is typically 20 to 30% too narrow, by our tests."], "structure": {"cell": {"a": 5.227, "c": 21.043}, "sites": [["Tl", "3a", 0, 0, 0], ["Tl", "3a", 0, 0, 0.2477], ["Ti", "3a", 0, 0, 0.4573], ["Te", "3a", 0, 0, 0.7906], ["O", "9b", 0.0561, 0.3387, 0.4058], ["O", "9b", 0.0559, 0.7171, 0.5088]], "relaxed_in": "r²SCAN+rVV10", "before_relaxation": {"source": "a calculated one, made by putting other elements into a structure from the Materials Project or the Crystallography Open Database and relaxing it with the learned potential PET-OMat", "space_group": "R3", "cell": {"a": 5.318, "c": 22.251}, "sites": [["Tl", "3a", 0, 0, 0], ["Tl", "3a", 0, 0, 0.2353], ["Ti", "3a", 0, 0, 0.451], ["Te", "3a", 0, 0, 0.7841], ["O", "9b", 0.0595, 0.3375, 0.4013], ["O", "9b", 0.0598, 0.7219, 0.5004]]}}, "values": {"formation_energy_eV_per_atom": -1.762, "energy_above_hull_meV_per_atom": 0, "cohesive_energy_eV_per_atom": 4.68, "band_gap_eV": 1.39, "gap_is_direct": true, "least_direct_gap_eV": 1.39, "density_g_per_cm3": 6.81, "volume_Å3_per_atom": 16.6, "magnetic_order": "none", "formation_energy_with_spin_orbit_eV_per_atom": -1.723, "band_gap_with_spin_orbit_eV": 1.36, "least_direct_gap_with_spin_orbit_eV": 1.36, "dimensions_of_bonding": 2, "is_polar": true, "nearest_neighbours_Å": {"Te–O": 1.93, "Ti–O": 1.97, "Tl–O": 2.53}, "neighbours": {"Tl1": "3 O at 2.53 Å [TlO₃ trigonal pyramid]", "Tl2": "3 O at 2.53 Å [TlO₃ trigonal pyramid]", "Ti": "6 O at 1.97 Å [TiO₆ octahedron, angles 78 to 99°]", "Te": "6 O at 1.93 Å [TeO₆ octahedron, angles 80 to 99°]", "O1": "1 Te at 1.93 Å, 1 Ti at 1.97 Å (Te–O–Ti 101°) and 1 Tl at 2.53 Å", "O2": "1 Te at 1.93 Å, 1 Ti at 1.97 Å (Te–O–Ti 101°) and 1 Tl at 2.53 Å"}, "shortest_distances_of_other_pairs_Å": {"Tl–Tl": 3.52, "Tl–Ti": 3.99}, "lowest_mixture_of_other_formulas": [{"formula": "Tl2TeO4", "space_group": "C2/c", "share_of_atoms": 0.538, "formation_energy_eV_per_atom": -1.051, "structure_is_from": "our own calculations"}, {"formula": "Tl2Ti6O13", "space_group": "C2/m", "share_of_atoms": 0.323, "formation_energy_eV_per_atom": -3.023, "structure_is_by_analogy": true}, {"formula": "Tl2TiTe3O12", "space_group": "C2", "share_of_atoms": 0.139, "formation_energy_eV_per_atom": -1.498, "structure_is_from": "the Materials Project"}], "energy_above_that_mixture_meV_per_atom": -12}, "notes_on_the_results": {"notes": ["Through its 3 O, each Tl shares corners with 3 Ti and 3 Te. Through its 6 O, Ti shares edges with 3 Te, and corners with 6 Tl. Through its 6 O, Te shares edges with 3 Ti, and corners with 6 Tl.", "The strongest bonds, judged by their lengths, form layers, and the shortest contact between those is Tl–Tl at 3.52 Å.", "The formation energy is relative to hcp Tl, ω-Ti (lower in r²SCAN+rVV10 than its usual form), trigonal Te and O₂ molecules.", "No moments survive from a start with parallel spins.", "The band gap is direct, at Γ."]}, "run_times": {"relaxation_and_ground_state": ["Our DFT code, r²SCAN+rVV10 single point, 2 runs (10 atoms, 49 k-points): 12 s and 15 s (spin-polarised) on 4 vCPUs (Intel Xeon).", "Our DFT code, r²SCAN+rVV10 relaxation, 3 runs (10 atoms): from 9 s (81 k-points, 2 steps) to 21 s (49 k-points, 9 steps) on 4 vCPUs (Intel Xeon), summing to 50 s.", "Our DFT code, r²SCAN+rVV10 single point with band energies, 2 runs (10 atoms, 81 k-points): 9 s (bands at 3 k-points) and 13 s (bands at 68 k-points) on 4 vCPUs (AMD EPYC).", "Our DFT code, r²SCAN+rVV10+SOC single point with band energies (10 atoms, 49 k-points, bands at 9 k-points): 7 s on 4 vCPUs (AMD EPYC 9R45).", "Together these used 7.1 vCPU-minutes."]}}